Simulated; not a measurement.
{"material": "rutile TiO₂ with 1 Al for Ti and 1 Ta for Ti in 8 formula units, in the lowest arrangement found, as a (101) film clamped to the lattice of RuO₂", "wanted": "its permittivity, soft modes and gap, as a capacitor's dielectric", "series": ["rutile TiO₂ with 1 Al for Ti and 1 M for Ti in 8 formula units, in the lowest arrangement found, as a (101) film clamped to the lattice of RuO₂: M changes", "rutile TiO₂ with 1 Al for Ti in 8 formula units, made neutral, in the lowest arrangement found, as a (101) film clamped to the lattice of RuO₂: what makes it neutral changes", "rutile TiO₂ with 1 Al for Ti and 1 Ta for Ti in 8 formula units, in the lowest arrangement found, as a (hkl) film clamped to the lattice of RuO₂: the film's plane changes", "rutile TiO₂ with 1 Al for Ti and 1 Ta for Ti in 8 formula units, in the lowest arrangement found, as a (101) film clamped to the lattice of an electrode: the electrode changes"], "method": "Plane-wave PAW DFT in VASP 6.6.1 (a patched build, r10), at 0 K and without spin, in a neutral periodic cell, Ti₆AlTaO₁₆. It has a cutoff of 600 eV, mostly the GW potentials, a correction for Pulay stress, and 16 k-points, moved a quarter of a step off Γ. The learned potential PET-MAD relaxed all 4 distinct arrangements of the added and missing atoms, and the film keeps the stress-free cell's. It then searched for distortions from 33 shaken starts, and PBEsol relaxed its lowest 2 minima and went on from the lowest. As the cell repeats, its added Al and Ta atoms form endless rows of sites under 4.7 Å apart. Each functional relaxed the atoms and the lattice itself, and went on downhill wherever a vibration at Γ was unstable, alone or with a strain, whose stiffness was taken from the learned potential. So only distortions with this cell's period were tried. The film is a bulk cell with no surfaces, which can stretch and shear out of its plane. Its strain is counted from the stress-free cell's lattice in the same functional, with the shear that its dopants' order gives it, and is positive in tension. The electrode gives only its lattice, which is relaxed in that functional without spin. The misfit is between the two crystals' lattices, each averaged to its ideal phase's symmetry. Force constants are by central differences: along all 69 directions in PBEsol, and along the soft and polar ones (13 in r²SCAN+rVV10 and 13 in the LDA) in the others, with PBEsol's between the rest. Optical permittivities and Born charges are by perturbation theory, which VASP doesn't have for meta-GGAs. So each permittivity that is labelled r²SCAN+rVV10 has that functional's structure and forces, but PBEsol's optical part and Born charges on that structure. For fields of 1 MV/cm, the atoms are relaxed at fixed strain under the field's forces on their zero-field Born charges, with the symmetry that the field leaves. Gaps are on a finer mesh through Γ. A hybrid's is for the r²SCAN+rVV10 structure, as PBEsol's gap there plus the hybrid's change from it on a coarse mesh. The dielectric-dependent hybrid is PBE0 with its share of exact exchange set to 1 over PBEsol's mean optical permittivity there.", "definitions": "Permittivities are relative and at fixed strain, for one domain with classical ions at 0 K, and have no part from moving walls, hopping defects or carriers. a, b and c are the conventional axes of the ideal rutile structure, as this cell deforms them. Where it shears them, values along a, b and c are along the three perpendicular directions that lie nearest to them. A mean is a third of the trace. A numerical range is for every force constant being 0.1 eV/Å² stiffer or softer, and a permittivity is given as over a value where a direction that carries a dipole is too flat to resolve. The permittivity between two fields is the change in electric displacement over the change in field, each applied to the relaxed cell. An axis's soft mode is the lowest transverse vibration that gives at least a tenth of the ions' permittivity along it, or else the one that gives most. Where several give about a tenth, a slight change in the forces can change which that is. Even with no strain, a film's plane can split equal vibrations, and so their share. A negative frequency is an imaginary one. A polar distortion is one that allows a polarisation which the ions on their ideal sites wouldn't, and may be only a dopant's off-centring. Shifts are from the nearest ideal sites, less the anions' mean shift. Their polarisation has no part from the electrons, and includes that of the atoms that move around a dopant or vacancy, which isn't ferroelectricity. Space groups hold within 0.012 Å, and coordinations are Hoppe's effective ones. A cell's framework is the bonds of the cations on Ti's sites, up to 1.3 times each one's mean length. The cell counts as its phase while it keeps most of the ideal framework's bonds, gains few others, and keeps roughly its shape, so it may be tilted, distorted, or rebuilt around a dopant.", "known_errors": ["Against measurements, where the first method is judged by marks that were set beforehand. In these checks alone, a cell with any polar distortion counts as having a 1/ε of 0, since none of the measured crystals is ferroelectric.", "1/ε of rutile, anatase, SnO₂ and GeO₂ at room temperature, in r²SCAN+rVV10, PBEsol and the LDA: 7 values are off by a mean 27%, 31% and 21%, or with signs −23%, −31% and −19% (mark 20%). That misses.", "1/ε of rutile, titanates and BaZrO₃ under 50 K, in r²SCAN+rVV10, PBEsol and the LDA: 6 values are off by a mean 32%, 49% and 31%, or with signs −27%, −49% and −2.7% (mark 20%). That misses.", "1/ε between undoped oxides or their axes, in r²SCAN+rVV10, PBEsol and the LDA: 20 changes are off by 23%, 24% and 26% of their mean size (mark 50%); the sign is right in 20, 20 and 20 of 20 (mark 80%). That passes. Scored again afterwards, with each polar cell's own permittivity: 20 changes are off by 24%, 26% and 26% of their mean size; the sign is right in 20, 19 and 20 of 20.", "1/ε with doping or alloying, in rutile, perovskites and MgO, where Al in rutile has only a sign, in r²SCAN+rVV10, PBEsol and the LDA: 7 changes are off by 132%, 122% and 136% of their mean size (mark 50%); the sign is right in 8, 5 and 7 of 10 (mark 80%). That misses. Scored again afterwards, with each polar cell's own permittivity: 7 changes are off by 62%, 72% and 63% of their mean size; the sign is right in 8, 6 and 7 of 10.", "Anatase's soft mode under strain, with no measurement on strained rutile, in r²SCAN+rVV10, PBEsol and the LDA: 3 changes are off by 113%, 121% and 62% of their mean size (mark 50%); the sign is right in 3, 3 and 3 of 3 (mark 100%). That misses.", "SrTiO₃'s permittivity between ±1 MV/cm at room temperature, from a fit that is probably extrapolated, and which of two directions in rutile a field lowers more, in r²SCAN+rVV10, PBEsol and the LDA: 1 value is off by 39%, 54% and 17%, or with signs 39%, 54% and 17% (mark 30%); the sign is right in 1, 1 and 1 of 1 (mark 100%). That misses.", "Undoped oxides' soft modes at room temperature, in r²SCAN+rVV10, PBEsol and the LDA: 11 values are off by a mean 17%, 27% and 15%, or with signs −14%, −27% and −9% (mark 15%). That misses.", "Lattice constants from rutile to RuO₂, IrO₂ and SnO₂, in r²SCAN+rVV10, PBEsol and the LDA: 6 changes are off by 10%, 17% and 16% of their mean size (mark 20%); the sign is right in 6, 6 and 6 of 6 (mark 100%). That passes.", "Undoped oxides' lattice constants at room temperature, in r²SCAN+rVV10, PBEsol and the LDA: 12 values are off by a mean 0.2%, 0.3% and 1.2%, or with signs −0.2%, −0.3% and −1.2% (mark 0.5%). That passes.", "Undoped oxides' optical permittivity, which for the first method is PBEsol's on its structure, in r²SCAN+rVV10, PBEsol and the LDA: 7 values are off by a mean 15%, 16% and 15%, or with signs 15%, 16% and 15% (mark 10%). That misses.", "Undoped oxides' gaps, mostly optical ones, in HSE06, the dielectric-dependent hybrid, r²SCAN+rVV10, PBEsol and the LDA: 18 values are off by a mean 8%, 6%, 29%, 42% and 40%, or with signs −2.6%, 3.0%, −29%, −42% and −40% (mark 10%); 11 changes are off by 38%, 20%, 38%, 48% and 43% of their mean size (mark 50%); the sign is right in 10, 11, 10, 9 and 10 of 11 (mark 80%). That passes.", "Undoped rutile TiO₂ is much too soft here. Its permittivity in r²SCAN+rVV10 is about 270 along a and 440 along c, against a measured 90 and 167 at room temperature, and 115 and 251 at 4 K (Samara and Peercy). So it probably turns polar too readily with strain or dopants. In PBEsol even the stress-free crystal distorts, by its vibration at (½, ½, ¼), which the real one doesn't.", "A ferroelectric cell's permittivity is that of one frozen domain. So a dopant or strain that makes it more polar can lower it here, and yet raise it at room temperature, by bringing the Curie point nearer. No such permittivity has a check against measurements.", "A finer k-mesh moved a soft mode's force constant by up to 0.1 eV/Å² in rutile, anatase and SrTiO₃, which is about 3% of a permittivity of 100, and 30% of one of 1,000. Equivalent axes can differ by as much. Four cases were repeated whole on finer meshes, which moved their gaps by under 1%.", "In the first 63 repeats in Quantum ESPRESSO, with other potentials, PBEsol's 1/ε differed by a median 3%. Soft crystals differed more: KTaO₃'s permittivity was about 330 here and 2,500 there, and BaO's 109 and 75.", "A doped cell is one arrangement, and not an average over them. So the arrangement, and the cell's shape, can decide the sign of a change, and of a trend with the share.", "The learned potential slightly favours polar forms. Of the first 135 cells that were searched again from another seed, two ended lower, by 1 and 4 meV per formula unit. "], "static_permittivity_normal_to_the_film": {"r²SCAN+rVV10": 105, "PBEsol": 129, "LDA": 102}, "static_permittivity_along_a_b_c": {"r²SCAN+rVV10": [121, 97.2, 85.0], "PBEsol": [138, 104, 99.3], "LDA": [120, 91.9, 83.2]}, "mean_static_permittivity": {"r²SCAN+rVV10": 101, "PBEsol": 114, "LDA": 98.5}, "principal_static_permittivities": {"r²SCAN+rVV10": [71.2, 84.5, 148], "PBEsol": [81.0, 94.3, 166], "LDA": [69.6, 83.4, 142]}, "optical_permittivity_along_a_b_c": {"PBEsol on the r²SCAN+rVV10 structure": [6.71, 6.51, 7.51], "PBEsol": [6.65, 6.44, 7.48], "LDA": [6.76, 6.55, 7.56]}, "normal to the film": {"static_permittivity's_numerical_range": {"r²SCAN+rVV10": [101, 109], "PBEsol": [123, 137], "LDA": [98.5, 105]}, "permittivity_between_fields_of_±1_MV_per_cm": {"r²SCAN+rVV10": 103, "PBEsol": 124, "LDA": 101}, "polarisation_gained_in_each_field_uC_per_cm2": {"r²SCAN+rVV10": [9.65, 8.49], "PBEsol": [11.85, 10.0], "LDA": [9.47, 8.29]}, "energy_stored_in_each_field_J_per_cm3": {"r²SCAN+rVV10": [4.86, 4.11], "PBEsol": [5.91, 4.75], "LDA": [4.82, 4.04]}}, "soft_mode_along_a_b_c_per_cm": {"r²SCAN+rVV10": [111, 120, 225], "PBEsol": [68, 68, 113], "LDA": [109, 121, 227]}, "its_share_of_the_ions'_permittivity": {"r²SCAN+rVV10": [0.2, 0.37, 0.48], "PBEsol": [0.16, 0.13, 0.12], "LDA": [0.18, 0.36, 0.38]}, "the_cell's_lowest_and_highest_optical_vibration_per_cm": {"PBEsol": [43, 857]}, "gap_eV": {"r²SCAN+rVV10": 2.4, "PBEsol": 2.03, "LDA": 2.01, "HSE06": 3.62, "dielectric-dependent hybrid": 3.38}, "dielectric-dependent_hybrid's_share_of_exact_exchange": 0.145, "space_group": {"r²SCAN+rVV10": "P1, whose arrangement is itself polar", "PBEsol": "P1, whose arrangement is itself polar", "LDA": "P1, whose arrangement is itself polar"}, "a_b_c_A": {"r²SCAN+rVV10": [4.604, 4.466, 2.967], "PBEsol": [4.611, 4.466, 2.961], "LDA": [4.576, 4.43, 2.94]}, "angles_deg": {"r²SCAN+rVV10": [90.0, 89.2, 90.3], "PBEsol": [90.0, 88.9, 90.2], "LDA": [90.0, 89.0, 90.3]}, "volume_per_formula_unit_A3": {"r²SCAN+rVV10": 30.5, "PBEsol": 30.49, "LDA": 29.79}, "mean_polar_shift_of_Ti_along_a_b_c_A": {"r²SCAN+rVV10": [-0.019, -0.018, -0.033], "PBEsol": [-0.024, -0.023, -0.036], "LDA": [-0.017, -0.016, -0.032]}, "polarisation_of_the_ions'_shifts_by_formal_charges_uC_per_cm2": {"r²SCAN+rVV10": 6.9, "PBEsol": 7.9, "LDA": 6.8}, "as_a_film": {"normal_along_a_b_c": [0.54, 0.0, 0.84], "electrode's_a_c_A": {"r²SCAN+rVV10": [4.466, 3.106], "PBEsol": [4.466, 3.094], "LDA": [4.43, 3.077]}, "strain_of_a_c_that_sets_the_plane_percent": {"r²SCAN+rVV10": [-2.5, 5.04], "PBEsol": [-2.75, 4.9], "LDA": [-2.65, 5.07]}, "mean_stress_in_the_plane_GPa": {"r²SCAN+rVV10": -4.9, "PBEsol": -5.4, "LDA": -5.4}, "energy_over_the_stress-free_cell_meV_per_formula_unit": {"r²SCAN+rVV10": 14.2, "PBEsol": 18.0, "LDA": 15.9}}, "what_explains_them_in_r²SCAN+rVV10": {"by_element": {"Ti": {"mean_bond_A": 1.944, "shortest_bond_A": 1.846, "coordination": 5.9, "largest_shift_A": 0.15, "mean_PBEsol_born_charge_along_a_b_c_e": [6.21, 5.93, 6.93]}, "Al": {"mean_bond_A": 1.91, "shortest_bond_A": 1.883, "coordination": 6.0, "largest_shift_A": 0.01, "mean_PBEsol_born_charge_along_a_b_c_e": [3.66, 3.55, 4.19]}, "Ta": {"mean_bond_A": 1.969, "shortest_bond_A": 1.957, "coordination": 6.0, "largest_shift_A": 0.02, "mean_PBEsol_born_charge_along_a_b_c_e": [7.3, 7.06, 8.59]}, "O": {"largest_shift_A": 0.08, "mean_PBEsol_born_charge_along_a_b_c_e": [-3.01, -2.89, -3.4]}}, "framework's_bonds": {"ideal": 48, "lost": 0, "new": 0}, "valence_edge": {"over_the_mean_potential_at_the_oxygen_cores_eV": 122.76, "elements'_shares": {"O": 0.98}}, "conduction_edge": {"over_the_mean_potential_at_the_oxygen_cores_eV": 125.16, "elements'_shares": {"Ti": 0.89, "O": 0.06, "Ta": 0.05}}}, "changes": {"from": "rutile TiO₂ with 1 Al for Ti and 1 Ta for Ti in 8 formula units, in the lowest arrangement found, stress-free", "1000 over the mean static permittivity": {"r²SCAN+rVV10": 0.5, "PBEsol": 0.4, "LDA": 0.7, "methods_agree_on_the_sign": "yes"}, "the gap, in eV": {"r²SCAN+rVV10": 0.05, "PBEsol": 0.04, "LDA": 0.07, "HSE06": 0.06, "dielectric-dependent hybrid": 0.05, "methods_agree_on_the_sign": "yes"}}, "r²SCAN+rVV10_structure": {"cell_A": [[4.59, 4.456, -0.143], [4.614, -4.476, -0.142], [-4.872, 0.007, -5.786]], "fractional_positions": {"Ti": "0.3812 0.8759 0.7513; 0.8684 0.3839 0.7671; 0.2419 0.2478 0.4947; 0.6300 0.1273 0.2555; 0.0139 0.0080 0.0176; 0.4829 0.4942 0.9879", "Al": "0.1259 0.6252 0.2504", "Ta": "0.7535 0.7496 0.5006", "O": "0.3823 0.1772 0.7465; 0.3675 0.5704 0.7486; 0.0538 0.7528 0.4908; 0.4400 0.7384 0.4919; 0.1196 0.3240 0.2504; 0.1336 0.9256 0.2489; 0.1983 0.4964 0.0070; 0.8684 0.0744 0.7524; 0.8841 0.6771 0.7501; 0.5553 0.2579 0.4995; 0.9465 0.2423 0.4998; 0.6304 0.4230 0.2437; 0.3026 0.0047 0.9939; 0.6965 0.9902 0.9971; 0.6146 0.8216 0.2465; 0.8086 0.5120 0.0079"}}, "notes_on_the_results": {"doubts": ["The dopants have one of several orientations to the film, the same at every strain. In the stress-free cell, PBEsol's permittivity is 101 normal to this plane, and 101 to 125 over the planes that are equivalent without dopants or distortions."]}, "run_times": ["a search with the learned potential PET-MAD, 3 runs (12 to 24 atoms): 31 to 122 s each on 16 vCPUs (AMD EPYC).", "PBEsol relaxation in VASP, 8 runs (12 to 24 atoms): 222 to 540 s each on 16 vCPUs (AMD EPYC).", "PBEsol forces on displaced atoms in VASP, 20 runs (24 atoms): 609 to 1,248 s each on 16 vCPUs (AMD EPYC, Intel Xeon).", "r²SCAN+rVV10 relaxation in VASP, 3 runs (12 to 24 atoms): 976 to 1,071 s each on 16 vCPUs (AMD EPYC, Intel Xeon).", "PBEsol permittivity and Born charges by perturbation theory in VASP, 3 runs (24 atoms): 827 to 1,003 s each on 16 vCPUs (AMD EPYC, Intel Xeon).", "r²SCAN+rVV10 forces on displaced atoms in VASP, 12 runs (24 atoms): 375 to 919 s each on 16 vCPUs (AMD EPYC, Intel Xeon).", "r²SCAN+rVV10 relaxation under constant forces in VASP, 4 runs (24 atoms): 612 to 1,815 s each on 16 vCPUs (AMD EPYC, Intel Xeon).", "r²SCAN+rVV10 levels on a fine mesh in VASP (24 atoms): 505 s on 16 vCPUs (AMD EPYC).", "PBEsol relaxation under constant forces in VASP, 2 runs (24 atoms): 392 to 418 s each on 16 vCPUs (AMD EPYC).", "PBEsol levels on a fine mesh in VASP, 3 runs (24 atoms): 179 to 272 s each on 16 vCPUs (AMD EPYC, Intel Xeon).", "LDA relaxation in VASP, 3 runs (12 to 24 atoms): 438 to 507 s each on 16 vCPUs (AMD EPYC).", "LDA forces on displaced atoms in VASP, 6 runs (24 atoms): 207 to 1,060 s each on 16 vCPUs (AMD EPYC, Intel Xeon).", "LDA permittivity and Born charges by perturbation theory in VASP (24 atoms): 975 s on 16 vCPUs (AMD EPYC).", "LDA relaxation under constant forces in VASP, 2 runs (24 atoms): 352 to 385 s each on 16 vCPUs (AMD EPYC, Intel Xeon).", "LDA levels on a fine mesh in VASP (24 atoms): 250 s on 16 vCPUs (AMD EPYC).", "HSE06 single point in VASP, 2 runs (24 atoms): 856 to 1,404 s each on 32 vCPUs (AMD EPYC).", "dielectric-dependent hybrid single point in VASP (24 atoms): 793 s on 32 vCPUs (AMD EPYC)."]}